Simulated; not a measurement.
{"material": "amorphous Si₅₃Mg₃₉B₈ oxynitride with 15% N", "nominal_atomic_percent": {"B": 3.25, "Mg": 15.85, "N": 8.9, "O": 50.45, "Si": 21.54}, "how_its_cells_were_made": "The learned potential PET-MAD-S 1.6 cooled 6 melts of about 100 atoms (starting temperature 3800 to 4400 K) at 100 to 120 K/ps, with its pressure corrected to DFT's, to 45% of their starting temperature, and then to 300 K in a few ps. VASP, in r²SCAN+rVV10 without spin, then relaxed each glass's atoms and volume at 0 K. Springs kept the hot anions from pairing. So fast a quench leaves more disorder than a real glass has, and the composition may really crystallise or unmix.", "cell": "Number 4 of 6. One cell's values scatter about the glass's.", "atoms_in_the_cell": {"B": 3, "Mg": 16, "N": 9, "O": 49, "Si": 21}, "structure": {"method": "A learned potential's quench, last relaxed in r²SCAN+rVV10 by our DFT code.", "cubic_cell_side_angstrom": 10.553, "positions_angstrom": {"B": [[2.51, 7.46, 2.49], [0.46, 4.03, 0.6], [8.22, 0.43, 2.41]], "Mg": [[10.35, 0.45, 7.72], [4.76, 8.8, 3.27], [9.2, 0.07, 0.28], [0.42, 9.57, 2.7], [5.81, 9.27, 9.28], [1.64, 5.51, 9.07], [10.16, 6.97, 0.99], [8.38, 3.32, 1.59], [5.76, 2.76, 1.75], [7.79, 9.35, 7.14], [4.59, 3.5, 4.82], [3.44, 2.89, 0.22], [8.05, 8.68, 3.47], [2.15, 2.78, 6.47], [2.55, 7.98, 10.23], [0.75, 2.32, 2.83]], "N": [[4.93, 1.87, 3.57], [8.87, 4.91, 4.42], [9.82, 8.53, 10.1], [10.1, 9.02, 7.35], [3.03, 9.29, 6.07], [0.53, 9.59, 4.75], [7.3, 7.93, 8.72], [4.81, 7.61, 5.55], [5.9, 5.04, 4.71]], "O": [[7.17, 6.49, 6.57], [2.53, 0.77, 10.32], [8.01, 7.18, 0.7], [2.31, 6.39, 5.75], [7.25, 0.28, 3.4], [2.52, 4.13, 8.04], [8.31, 1.39, 1.5], [10.19, 7.08, 5.43], [4.88, 3.79, 9.18], [8.42, 0.65, 7.4], [5.67, 9.71, 7.37], [4.2, 2.87, 6.67], [2.67, 3.9, 4.76], [4.85, 1.42, 0.47], [5.33, 10.09, 4.77], [1.33, 7.42, 8.81], [7.37, 9.76, 10.49], [7.31, 5.49, 2.38], [7.26, 5.11, 8.82], [1.4, 0.96, 6.67], [2.48, 0.81, 4.32], [4.76, 5.45, 7.14], [0.5, 4.34, 5.99], [6.96, 3.44, 0.25], [8.41, 8.96, 5.31], [10.24, 2.45, 4.37], [2.81, 8.09, 3.72], [3.46, 6.54, 2.2], [4.34, 4.21, 1.31], [0.85, 5.61, 3.7], [4.12, 9.29, 10.34], [6.7, 1.67, 5.68], [5.52, 6.51, 0.66], [0.56, 0.72, 1.52], [1.58, 8.0, 1.64], [10.28, 3.58, 1.63], [10.47, 1.01, 9.58], [9.45, 6.49, 8.22], [0.43, 5.28, 0.11], [7.19, 3.18, 3.16], [1.35, 3.03, 0.01], [9.04, 9.87, 2.29], [6.39, 7.99, 2.67], [9.51, 7.26, 2.9], [3.17, 6.09, 10.22], [3.71, 10.34, 2.17], [8.77, 3.12, 6.5], [6.89, 2.59, 8.21], [2.64, 2.24, 2.16]], "Si": [[3.87, 0.16, 0.53], [4.78, 9.28, 6.13], [6.12, 0.98, 4.35], [10.0, 8.69, 5.69], [7.69, 1.99, 6.95], [9.9, 6.24, 4.08], [6.75, 6.79, 1.64], [7.26, 4.66, 3.82], [10.34, 7.9, 8.57], [7.8, 6.45, 8.08], [6.55, 3.74, 9.3], [1.63, 5.08, 5.03], [4.11, 5.73, 0.9], [1.78, 10.42, 5.51], [8.13, 8.37, 10.11], [5.7, 6.12, 5.96], [1.04, 1.36, 0.11], [3.09, 7.72, 5.33], [4.12, 4.07, 7.73], [3.45, 1.23, 3.1], [9.69, 3.63, 5.27]]}}, "density": {"method": "The volume that VASP's r²SCAN+rVV10 gave after the learned potential's quench.", "known_error": "It was 4% from the measured density (root mean square) in 45 oxide glasses and dense films.", "g_per_cm3": 2.71}, "thermal_conductivity": {"method": "Calculated by the harmonic theory of Allen and Feldman, in r²SCAN+rVV10 without spin, by our plane-wave PAW DFT code. That relaxed the cell's atoms again at its volume, to 0.003 eV/Å, and found its force constants by perturbation theory, at 500 eV and Γ. They were interpolated to 4×4×4 wavevectors, with the long-ranged forces of the Born charges. A mode's diffusivity sums its couplings to the others by the heat flux, and we gave that sum's delta function a Gaussian's standard deviation of 1.5 meV, which is four spacings of the lower half of the modes. The modes have Bose–Einstein statistics, and the structure is frozen at every temperature. Anharmonicity, the long free paths of sound waves, any electrons' heat and a film's interfaces are left out.", "known_error": "It usually reads low, and it failed its check on films. For about 55 bulk oxide glasses at room temperature, it gave a median 0.8 of the measured value, and 0.65 to 1.1 for eight in ten. About a quarter of those were measured as diffusivities, which we multiplied by our own heat capacities. For 19 oxide and nitride films the median was 0.8 too, but that range was 0.5 to 1.6, and it predicted the changes between one laboratory's films no better than assuming none. In–Zn and In–Ga–Zn oxides read 0.45 to 0.75, and no oxide of Hf or Zr could be checked. Other temperatures are nearly unchecked, and the cold values can be much lower still, as Si₃N₄'s was at 100 K.", "cautions": ["Some of these results are doubtful; see the notes after them."], "at_300_k_w_per_m_k": 1.05, "along_x_y_and_z_at_300_k_w_per_m_k": [1.16, 1.02, 0.966], "by_temperature_w_per_m_k": {"100 K": 0.479, "150 K": 0.704, "200 K": 0.86, "250 K": 0.968, "300 K": 1.05, "400 K": 1.15, "500 K": 1.21, "600 K": 1.24}, "notes_on_the_results": {"cautions": ["In this cell, some interpolated modes away from Γ are imaginary, and are left out."]}}, "dielectric_response": {"method": "Perturbation theory in r²SCAN+rVV10 by our DFT code, on a shifted 2×2×2 mesh, with the ions' part from the harmonic modes at Γ. One soft mode can dominate that part in a cell.", "known_error": "These weren't themselves checked against measurements. In 356 oxide cells both constants were a median 2% above those of a method in VASP, whose static constant erred by about 25% against measured oxides. That one was 1.6 to 1.8 times too high for five of nine films with much La or Zr, and only 0.4 to 0.6 of the four highest measured constants, those of Nb₂O₅, SrTa₂O₆, LaLuO₃ and a bismuth borate.", "electronic_dielectric_constant": 2.69, "static_dielectric_constant": 7.46, "mean_born_charges_e": {"B": 2.12, "Mg": 2.04, "N": -2.08, "O": -1.74, "Si": 3.09}}, "run_times": ["r²SCAN+rVV10 relaxation, perturbation theory with a field and Allen–Feldman sums in our DFT code (98 atoms): 387 s on 16 vCPUs (AMD EPYC)."]}